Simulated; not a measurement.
{"formula": "Li2Cu2O(SO4)2", "space_group": "P4_2", "property": "lattice thermal conductivity", "of": {"temperature_K": 600}, "method": {"name": "the phonons' Boltzmann equation with three-phonon, four-phonon and isotope scattering but none by spins, and wave-like tunnelling between branches, on forces from r²SCAN", "program": "The DFT code, phono3py 4.13 and FourPhonon 1.3, with our own scripts for the force constants", "known_error": "In our tests near 300 K, some in PBEsol, crystals that were too anharmonic for this method or had imaginary modes came out at 0.3 to 4 times the measured value."}, "notes": ["The crystal is taken as perfectly ordered, and any mixing of its elements on one kind of site, as in a solid solution, would usually lower the conductivity, and greatly if their masses differ widely.", "The forces are those of the antiferromagnetic state that was calculated, at 0 K. Heat that the spins carry is left out, and so is their scattering of phonons. That scattering would lower the lattice's part, above all where the spins are disordered. In our test at 300 K, MnF₂, MnO and MnTe, and NiO and Fe₂O₃ with a U, came out at 0.7 to 1.4 times their measured conductivities, but Cr₂O₃ at 3.4 times.", "An element's sites are numbered in the order in which the structure lists them.", "Wavevectors q are in the reciprocal axes of the conventional cell.", "The remaining notes are on the crystal's structure and ground state.", "r²SCAN can choose the wrong magnetic order, or give one to a crystal that really has none."], "caution": "Some of these results are doubtful; see the notes after them.", "values": {"conductivity_W_per_m_K": null}, "structure": {"cell": {"a": 8.313, "c": 5.072}, "sites": [["Li", "2a", 0, 0, 0], ["Li", "2c", 0, 0.5, 0.2257], ["Cu", "4d", 0.338, 0.4348, 0.2338], ["S", "4d", 0.18, 0.2741, 0.7377], ["O", "2b", 0.5, 0.5, 0.4856], ["O", "4d", 0.0398, 0.1658, 0.7507], ["O", "4d", 0.1698, 0.3657, 0.4855], ["O", "4d", 0.17, 0.3905, 0.9613], ["O", "4d", 0.1846, 0.669, 0.2521]], "relaxed_in": "r²SCAN", "starting_structure": "a calculated one from the Materials Cloud three-dimensional crystals database, as copied in the data set Massive Atomic Diversity"}, "ground_state": {"method": "r²SCAN", "program": "dft", "energy_above_hull_meV_per_atom": 3, "magnetic_order": "antiferromagnetic"}, "notes_on_the_results": {"notes": ["The conductivity isn't settled, since at 600 K the calculated widths of its phonons are on average 19.6% of their frequencies, counting none as over 100%, and we trust this perturbation theory only up to 8%. Without four-phonon scattering, whose calculated rates are unsure once they are so high, the mean width would be 8.7%. The fitted force constants give no imaginary phonon.", "The solution itself came to 1.08 W/(m K), as a mean over directions. That and the figures below may be far off, and count as no values. In our tests, crystals that were too anharmonic mostly came out at 0.4 to 0.9 times their measured conductivities, but CuI at 4 times. The force constants were fitted to the forces in 36 randomly displaced supercells, with Born charges found by perturbation theory with PBEsol+U, on the crystal as relaxed in that, with a U of 7 eV on Cu.", "By direction, the solution came to 0.86 W/(m K) in the plane of a and b, and 1.51 along c.", "The heat capacity is 3.09 MJ/(m³ K). In displacements as large as classical thermal motion's, the cubic forces are 20% of the harmonic ones. The strongest bonds set that figure, which says little of a loosely held atom. Over all the modes, most of which carry little heat, the phonons' widths are on average 19.6% of their frequencies, and would be 8.7% without four-phonon scattering. Four-phonon collisions make 46% of the scattering of those that carry the heat.", "Half of the heat is carried by phonons below 129 cm⁻¹, and nine tenths below 606, in a spectrum that reaches 1228 and whose widest gap runs from 682 to 995. Half is carried by free paths of over 0.42 nm, in modes that hold 5.2% of the heat capacity. Half is carried by phonons that are faster than 2.0 km/s, and half by those that live longer than 0.22 ps. These medians follow whichever modes still carry the heat, so more scattering can raise them.", "By frequency, in steps of 200 cm⁻¹ from zero, the shares of the heat are 62, 11, 16, 3, 0 and 7%, with 1% above 1200. By branch, counted from the lowest at each wavevector, the first 6 carry 5, 11, 6, 4, 7 and 5%, and the other 84 together 62%.", "These are the 8 modes with the largest shares of the heat on this mesh of 175 wavevectors, each with its number of equivalent wavevectors, its frequency, speed and lifetime, and their joint share: branch 2 at q = (0, 0, 1/7), ×2, 24 cm⁻¹, 2.7 km/s, 2.5 ps, 2.2%; branch 2 at q = (1/5, 0, 1/7), ×8, 35 cm⁻¹, 2.8 km/s, 0.63 ps, 1.9%; branch 5 at q = (2/5, 0, 1/7), ×8, 77 cm⁻¹, 5.3 km/s, 0.22 ps, 1.6%; branch 5 at q = (1/5, 2/5, 1/7), ×8, 79 cm⁻¹, 5.2 km/s, 0.19 ps, 1.4%; branch 5 at q = (2/5, 1/5, 1/7), ×8, 78 cm⁻¹, 5.3 km/s, 0.20 ps, 1.4%; branch 3 at q = (1/5, 0, 1/7), ×8, 56 cm⁻¹, 3.2 km/s, 0.35 ps, 1.4%; branch 6 at q = (2/5, 1/5, 1/7), ×8, 80 cm⁻¹, 4.9 km/s, 0.22 ps, 1.4%; branch 3 at q = (2/5, 2/5, 1/7), ×8, 74 cm⁻¹, 3.4 km/s, 0.43 ps, 1.3%. The modes nearest Γ also stand for the longer waves that the mesh misses, so their shares, and those of the lowest frequencies, depend on the mesh. The four-phonon rates are sampled at random, so the lifetime and share of a mode that is scattered mostly that way can be far off.", "It would be 37% higher without four-phonon scattering, the same with one isotope of each element, and 1% lower by relaxation times, which treat every collision as resisting the flow. Tunnelling between modes gives 77% of it, or 0.83 W/(m K), which is left out of the shares of the heat above. In grains of 100 nm, whose walls scatter every phonon, it is 1.07 W/(m K), or 99% as much. That includes 0.83 W/(m K) of tunnelling, which was calculated again with the walls' scattering added to the modes' widths. Of the heat in those grains, tunnelling aside, half is carried below 130 cm⁻¹ and nine tenths below 606, and the lowest three branches carry 21%. With tunnelling, the conductivity within such a grain is 0.86 W/(m K) along a, 0.86 along b and 1.51 along c. Tunnelling isn't calculated again for the mean values without four-phonon scattering and with one isotope of each element, but is held at 0.83 W/(m K).", "By the fitted force constants, the lowest optical mode at Γ is 37 cm⁻¹, with 76% of its kinetic energy on O (38% on O4 and 33% on O3), 13% on Cu and 10% on S; and the lowest mode of the waves that double the cell, at X, is 22 cm⁻¹, moving the atoms mostly along c, with 47% of its kinetic energy on O (21% on O3 and 20% on O4), 38% on Cu and 12% on S. Under 40 cm⁻¹ the fit can be off by tens of cm⁻¹, and can hide a weak instability. A mode can be low because its atoms are heavy, so these shares needn't show which atom is held most loosely.", "At 600 K its phonons are strongly damped. Heat then also shifts their frequencies, which is left out, and can change the value by a third or more. The widths and the four-phonon share may be too high, and the conductivity too low, since the crystal has stiff bonds, with phonons up to 1228 cm⁻¹, and where such bonds swing, as in a molecular ion, this method can overstate four-phonon scattering.", "A separate calculation of its harmonic spectrum, by frozen waves, found no imaginary mode at its own wavevectors.", "The remaining notes are on the crystal's structure and ground state.", "The crystal's relaxation began in space group P4_2/m with 30 atoms in the primitive cell, and didn't keep that symmetry.", "A non-collinear magnetic order, of which none was calculated, is likely to be lower.", "Without a U, the gap in r²SCAN of a compound with moments on an open d shell can be several times too narrow."]}, "run_times": {"this_property": ["Drawing of randomly displaced supercells: 5 s on 4 vCPUs (Intel Xeon).", "r²SCAN single point, 40 runs (spin-polarised): from 51 s (180 atoms, 4 k-points) to 6.2 min (300 atoms, 2×2×2 k-mesh) on 16 vCPUs (AMD EPYC), summing to 86 min.", "PBEsol+U single point, 3 runs (60 atoms, spin-polarised): from 15 s (3×3×3 k-mesh) to 31 s (64 k-points) on 16 vCPUs (AMD EPYC), summing to 63 s.", "PBEsol+U search for the lowest filling of the orbitals (60 atoms, 4 k-points, spin-polarised, light settings): 54 s on 4 vCPUs (AMD EPYC).", "PBEsol+U relaxation (60 atoms, 3×3×3 k-mesh, spin-polarised, 8 steps): 41 s on 16 vCPUs (AMD EPYC).", "PBEsol+U single point with band energies, 2 runs (60 atoms, 64 k-points, spin-polarised): 59 s (bands at 29 k-points) and 64 s (bands at 25 k-points) on 16 vCPUs (AMD EPYC).", "PBEsol+U DFPT permittivity and Born charges with their ground state (60 atoms, 36 k-points, further k-points of its own for the field's response, spin-polarised): 1.7 min on 16 vCPUs (AMD EPYC).", "phono3py and FourPhonon, phonon Boltzmann transport with three-phonon scattering and randomly sampled four-phonon processes, after a fit of force constants to given forces (30 atoms, 175 three-phonon q-points): 9.6 min on 16 vCPUs (AMD EPYC).", "Together these used 27 vCPU-hours."]}}